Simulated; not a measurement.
{"film": "Al3Ti", "face": "Al₃Ti(110)", "precursor": "Ti(C6H6)2", "co_reactants": ["AlI3", "H2"], "abbreviations": {"C6H6": "benzene, C6H6"}, "about": "A calculated cycle of thermal atomic layer deposition (ALD), in growth on one face of the film itself, so it says nothing of nucleation on another material. Its values are calculated, and use a measurement only where they say so. The precursor and the process may never have been tried, and volatility wasn't calculated. * marks an adsorbed species, (g) a gas and (s) a solid. Formulas show which atoms are joined, and no multiple bonds.", "caveat": "In rev-vdW-DF2's tests of this slab with Cl, CO and an adatom, a finer k-mesh than the energies' moved an energy of adsorption by up to 0.03 eV (1.9%), a wider cell (where the site was the same) by 0.007 eV (0.5%), and more held layers by 0.07 eV (4.5%), where the percentages are of those energies' mean size.", "series": ["Thermal ALD on Al₃Ti(110) with AlI3 and then H2, in which the metal's precursor changes", "Thermal ALD on Al₃Ti(110) from Ti(C6H6)2, in which the co-reactant changes", "Thermal ALD from Ti(C6H6)2 and AlI3 and then H2, in which the film or its face changes"], "conditions": "Ti(C6H6)2 at 10 Pa for 2 s, then AlI3 at 100 Pa for 10 s, then H2 at 100 Pa for 10 s, each followed by 5 s in vacuum. Single AlI3 units are in equilibrium with larger molecules, which are taken to land as such units with no barrier.", "method": {"slab": "The slab was cut from the crystal at rev-vdW-DF2's lattice (a = 3.833, c = 8.610 Å), and is 8.1 Å thick, with its lowest 57% of atoms held and Al outermost. In rev-vdW-DF2 it had the lowest surface energy of 23 endings of 9 low-index faces that aren't polar, each in its smallest cell, at chemical potentials midway between those of the film's equilibria with its two neighbouring solids.", "dft": "Plane-wave PAW DFT in our DFT code. Each adsorbed fragment and each step was calculated alone on a slab about 11 to 14 Å wide. Learned potentials proposed poses and paths, and rev-vdW-DF2 gave the structures and the adsorbates' harmonic vibrations. r²SCAN+rVV10, optB88-vdW and RPBE are single points on those. optB88-vdW is close kin to rev-vdW-DF2, so their agreement shows little. RPBE has no dispersion, and can leave a molecule unbound on those structures, which acts as a false barrier to its landing, so its kinetics means little for bulky precursors.", "network": "The steps were listed by rule: the loss of each ligand, the scissions of small fragments, chosen transfers of H and of ligands, and the ways to volatile products. A step outside that list may be faster. A metal complex or silane that any of our cycles doses is taken only in the pose in which it lands, even where a step makes it on the face. Some have a form that is lower by 0.2 to about 2 eV, so such a step can be far too slow. A larger ligand breaks down only by the one or two routes that a rough search with the learned potential PET-MAD found easiest, and takes H in one order. That choice matters: for one Ru precursor, adding other cycles' carbon fragments cut the growth 7 to 600 times, and the precursor's own deposition thousands of times. The co-reactant by itself runs on all this cycle's steps, which depend on the precursor's ligands, so its own deposit, and whether growth counts as self-limited, can differ greatly between cycles on one face.", "rates": "Harmonic transition-state theory, on the adsorbates' own modes less a saddle's lowest, with those under 50 cm⁻¹ raised to that, and ideal gases with their full entropy. There's no tunnelling, and equivalent paths count once. Diffusion and a molecule's landing in its adsorbed state are assumed to have no barrier. An atom joins or leaves a solid, with no barrier, as a bare adatom. On a flat face a lone one usually lies well above the solid, so the last ligand may leave more easily at a real step or island. A metal atom can also do so with one of the face's O, as at a kink, and in a further run with one halogen. Either can give etching, which may or may not be real. Where DFT's layers of a compound film's own elements, or of Al or Zn, gather into islands, atoms also pass straight between those and the solids, which can speed etching as well as growth, though a step's values are a lone adatom's. Other atoms first have to leave theirs.", "simulation": "Our own mean-field rate equations, with 15 sites a nm² and nothing fitted to measurements, ran from the clean face for up to 100 cycles. Residues can go on building up for thousands, so even a growth that isn't marked as still changing may later fall, or stop. By-products never return, one with a metal, Si or B but no C or H leaves no faster than its vapour pressure in that functional allows (where it isn't also a reactant, and the calculated solids and 100 Pa of O2 can make it up; RPBE's is often many powers of ten above the others', and can give false etching), and the face keeps its structure. In a cycle, residues stay on top and block the face, and a solid that their chemical potentials favour is only noted. The precursor was also run by itself, on the steps that all its cycles on this face share, and once more with its metal's carbides, nitrides, oxides and phosphides free to grow and one atomic layer of the film within reach. Any carbon of its own can also become graphite, with no barrier, in a third such run, and in no other. In those three its own O, and its N except on a nitride, are crowded as its other fragments are. No other solid has a surface of its own, so the model can miss the growth of an oxide that ends a real window. The cycles ended sooner only where they repeated exactly, or were very slow to integrate. Any others are marked as still changing if their deposit varied by over 5% plus 0.005 atoms a nm² in the last 30, unless they swing. A swing's mean can depend on the time steps. The metal and each calculated compound of the film's two elements can grow, with no barrier to nucleation or to mixing, though a bare metal atom reaches a compound only through its pure solid, and one atomic layer of the earlier film can react in each cycle, or in the whole of a reactant's run by itself. Many windows rest on that depth. Bare foreign adatoms that are under 1e-20 a site name no solid, unless the face also holds islands of them, or bare carbon chains. A gas whose solids weren't calculated is assumed to have another halide's vapour pressure: TiI3 takes TiBr3's and TiI4 takes TiBr4's. In rev-vdW-DF2 at 300 °C, 37 pairs of one metal's like chlorides, bromides and iodides, of which at least one was under 100 Pa, differed by a mean 0.8 powers of ten (6% of the free energy of vaporisation), and Mo's and Rh's fluorides by up to 4.", "crowding": "A fragment's binding weakens as in DFT's layers of it, or of one with the same two or more atoms other than H, and steeply beyond the densest, which a small cell can make too sharp for a large ligand. Any other, and NH3, is raised by the layer's spreading pressure times its van der Waals footprint, and if it's volatile by at most its binding. Any attraction in DFT's layers is left out, unless single atoms gather into islands. A gas with a calculated vapour pressure counts as volatile above 1e-4 Pa, a sharp switch that can itself start or stop the growth. Only this cycle's own layers lend their curves, so another cycle on this face may crowd the same fragment differently. A molecule that may lie on top of the layer takes almost no room, so one that evaporates slowly can pile up past a layer. A metal complex's saddle is raised as its reactants are, and any other by the mean of its two sides. There are no hydrogen bonds between unlike species, so NH3 and H2O are hindered too much. In 5678 of our rev-vdW-DF2 calculations of a fragment or a saddle in a layer of another, made after this rule was chosen, the mean rise was 0.52 eV, and 0.80 eV by this rule, whose mean error was 0.50 eV (77% of the rises' mean size). 40% of those layers were of O, CO, Cl or F, and 75% on pure metals. A full layer can jam, since a step's products need their whole size in it, which can give a false lack of growth. Growth can be very sensitive to those sizes: making one residue 7% smaller cut one cycle's a hundredfold, and giving fragments that differ only in H their own sizes, in place of one, moved some onsets by over 200 K, in several functionals alike. The model also assumes that H crowds only H, that bare metal atoms crowd only each other, that a co-reactant's own O, N, halogen, Si, B, Al or Zn species crowd only each other (but for O beside a halide or oxide precursor), and that all the rest crowd each other. In DFT's layers those groups do crowd each other. The assumption stands in for a real layer's defects and for reactions on top of it, so the groups' amounts can add up to more than a real face holds. One further run has a single group. Where a layer was calculated in two cells, and its lone fragment binds more strongly in the wider one than in the narrower, that gain is left out, as is any smaller repulsion."}, "checks_against_measurements": ["This model missed our pass mark against published processes (70% of each outcome right, and temperatures within 50 K, better than guessing their median and 75% in order). So did an earlier version, whose cases guided its changes. It ran at its own doses, on flat faces, and is fitted to no case, but wasn't built blind to any. Growth counted, self-limited or not, at any temperature that the paper tried, unless one foreign solid stayed favoured. The figures are rev-vdW-DF2's. Its new cases are too few for a pass. Of 6 processes that grew the metal, it grew it in 3, but all of those are just old cases with one more dose. In 6 that grew an oxide or a nitride, it grew no metal, but nothing else either. For 7 precursors, its temperatures of decomposition were a mean 219 K from the published ones (42% of the absolute temperature; +162 K with its sign), or 120 K (23%; +40 K) if their carbon can become graphite, against 85 K for guessing their median. Many of the published ones are only upper bounds, and one is disputed. On the old cases, which are no test of the changes, it grew the metal in 19 of the 24 that did (RPBE in 4, and rev-vdW-DF2 in 2 if every adsorbate crowds every other), and wrongly in 3 of the 11 that didn't. It was off by 78 K (16%; +58 K) in 18 lowest reported temperatures of growth, against 47 K for guessing, and by 267 K (50%; +255 K) in 8 of decomposition, or 126 K (24%; +37 K) with graphite, against 86 K. Temperatures outside 50 to 650 °C count as those ends, and without graphite 9 of the 15 precursors didn't decompose below 650 °C. Most of the processes that grew the metal burn the ligands of Ru, Rh or Ir, and none confirms the model's growth from a chloride, or of a silicide or an aluminide.", "Against the tabulated enthalpies of 26 whole reactions of 12 precursors (halides, carbonyls and RuO₄), for each molecule of precursor, the mean absolute error was 1.57 eV (47% of the mean size) in rev-vdW-DF2, 1.59 (47%) in r²SCAN+rVV10, 1.94 (57%) in optB88-vdW and 1.76 (52%) in RPBE. Every one was too far uphill in every method, so the methods' spread doesn't show this error. VASP repeated three of them in all but RPBE, and was a further 0.05 to 0.36 eV uphill (2% to 13% of the error). In rev-vdW-DF2, 93 differences between them of over 0.3 eV (5.1 on average) were 15% off, and 95% had the right sign. So rev-vdW-DF2 missed our pass mark (0.5 eV and 15%). For 3 that burn two precursors' ligands, the mean absolute error was 5.53 eV (8.9% of the mean size) in rev-vdW-DF2, 4.46 (7.1%) in r²SCAN+rVV10, 5.67 (9.1%) in optB88-vdW and 4.88 (7.8%) in RPBE. So rev-vdW-DF2 missed our pass mark (the same).", "Against 15 barriers of small molecules on Ru, Rh, Ir and NiAl, derived from measurements (three are those of functionals that match molecular beams, one of them RPBE), the mean absolute error was 0.41 eV (46% of the mean size) in rev-vdW-DF2, 0.50 (55%) in r²SCAN+rVV10, 0.35 (39%) in optB88-vdW and 0.16 (18%) in RPBE. On average rev-vdW-DF2 put the 7 from the gas 0.56 eV (77%) too low, the 5 splittings on the surface 0.29 eV (31%) too low and the 3 recombinations 0.28 eV (22%) too high. In rev-vdW-DF2, 29 differences between them of over 0.2 eV (0.87 on average) were 58% off, and 86% had the right sign. So rev-vdW-DF2 missed our pass mark (0.2 eV and 25%, with differences under 50% off and 85% right in sign). RPBE met it. Trends between faces are barely tested. No measured case had a halogen, a precursor or a large ligand, or was on Mo or a silicide.", "Against 9 binding energies of H, O and small molecules on Ru, Rh and Ir, derived from measurements, the mean absolute error was 0.33 eV (29% of the mean size) in rev-vdW-DF2, 0.49 (43%) in r²SCAN+rVV10, 0.33 (29%) in optB88-vdW and 0.29 (25%) in RPBE. In rev-vdW-DF2, all of them were too strong. RPBE's error is mostly that of NH₃ and two alkanes, which it binds too weakly or not at all. In rev-vdW-DF2, 7 differences between them of over 0.2 eV (0.61 on average) were 25% off, and 100% had the right sign. So rev-vdW-DF2 missed our pass mark (0.2 eV and 25%, with differences under 50% off and 85% right in sign). Trends between faces are barely tested. No measured case had a halogen, a precursor or a large ligand, or was on Mo or a compound."], "this_network": {"fragments": 70, "steps": {"with a saddle": 82, "with an estimated top": 1, "dropped, since a fragment of theirs falls apart by itself": 1}, "layers": 10}, "how_steps_are_given": "Each functional's list is the reaction energy and the barrier (electronic, in eV), and log10 of the rate constant per second at 200, 300 and 400 °C. All are for the bare face, and count from reactants that lie apart, so crowding changes them. A rate is the constant times each reactant's coverage, and a landing's is for one site at its dose's pressure. The bonds and the prefactor are rev-vdW-DF2's, and the prefactor goes with the electronic barrier at 300 °C. The lists of fastest steps rank only scissions, chosen transfers and desorption, and not additions or most other reverse steps, which may be faster.", "cycle": {"simulation": "rev-vdW-DF2's at 400 °C", "outcome": "etching, with solid C favoured; a dose converts or removes nearly all of the main solid within reach, so the amounts may depend on that assumed depth", "route": "A closed route for one unit of film, which doesn't run at any useful rate. It's pieced together from the commonest steps in any of that simulation's cycles, with a preference for taking up a co-reactant and for ordinary by-products.", "net": {"reaction": "Ti(C6H6)2(g) + 3/2 [AlI3]2(g) + 9/2 H2(g) → Al3Ti(s) + 2 C6H6(g) + 9 HI(g)", "electronic energy, and free energy at 200, 300 and 400 °C with each gas at 1 bar, in eV": {"rev-vdW-DF2": [8.16, 5.11, 4.53, 3.97], "r²SCAN+rVV10": [8.68, 5.62, 5.04, 4.48], "optB88-vdW": [8.84, 5.79, 5.21, 4.64], "RPBE": [6.97, 3.92, 3.34, 2.78]}, "agreement": "The functionals agree on the sign at 300 °C, where they differ by up to 1.87 eV, or 41% of its mean size.", "by_other_methods": {"about": "Enthalpy at 298 K, partly from measurement. The gases and the solid's free atoms are in each method, in Gaussians, with rev-vdW-DF2's vibrations. The atoms condense by their elements' measured enthalpies of sublimation (CRC Handbook, 2000), and a compound forms from its elements in rev-vdW-DF2. It has no spin–orbit coupling, whose lowering of a heavy atom would put deposition further downhill. No rate or simulation uses it. Against the tabulated enthalpies of 12 reductions of gaseous halides and oxides by H₂, the mean absolute error was 0.46 eV (20% of the mean size) in ωB97M-V, 0.55 (23%) in ωB97M(2) and 0.35 (15%) in CCSD(T). So ωB97M-V missed our pass mark (0.5 eV and 15%). On the 26 reactions by which the slabs' methods were checked, the mean absolute error was 0.72 eV (21% of the mean size) in ωB97M-V, 0.85 (25%) in ωB97M(2) and 0.32 (9.4%) in CCSD(T). On the 3 that burn ligands, the mean absolute error was 1.68 eV (2.7% of the mean size) in ωB97M-V, 1.68 (2.7%) in ωB97M(2) and 0.32 (2.1%) in CCSD(T) (on the 1 that gave a value). No scored case had Rh or Ir.", "enthalpy_at_25_°C_eV": {"CCSD(T)": 8.71, "ωB97M-V": 7.6, "ωB97M(2)": 8.61}}}, "doses": [{"dose": "Ti(C6H6)2", "sum": "2 Al3Ti(s) + Ti(C6H6)2(g) → 3 TiAl2(s) + 2 C6H6(g)", "steps": [{"step": "Ti(C6H6)2(g) → Ti(C6H6)2*", "rev-vdW-DF2": [-0.79, 0.0, 3.8, 3.7, 3.7], "r²SCAN+rVV10": [-0.8, 0.0, 3.8, 3.7, 3.7], "optB88-vdW": [-0.89, 0.0, 3.8, 3.7, 3.7], "RPBE": [0.21, 0.21, -3.2, -2.6, -2.1]}, {"step": "Ti(C6H6)2* → Ti(C6H6)* + C6H6*", "note": "Its top is the highest of several saddles.", "rev-vdW-DF2": [-1.18, 0.93, 3.1, 4.9, 6.2], "r²SCAN+rVV10": [-1.31, 0.62, 6.4, 7.6, 8.5], "optB88-vdW": [-1.18, 0.83, 4.2, 5.8, 6.9], "RPBE": [-1.24, 0.72, 5.4, 6.8, 7.8], "bonds_at_the_saddle": "Ti–C 2.88 Å", "log10_prefactor": 13.1}, {"step": "Ti(C6H6)* → Ti* + C6H6*", "rev-vdW-DF2": [1.86, -10.9, -6.6, -3.5], "r²SCAN+rVV10": [1.87, 2.24, -10.3, -6.0, -3.1], "optB88-vdW": [1.73, 2.16, -9.4, -5.4, -2.5], "RPBE": [1.64, 2.02, -7.9, -4.1, -1.4], "bonds_at_the_saddle": "Ti–C 3.85 Å", "log10_prefactor": 13.7}, {"step": "C6H6* → C6H6(g)", "times": "2", "rev-vdW-DF2": [0.51, 0.51, 10.3, 11.0, 11.5], "r²SCAN+rVV10": [0.52, 0.52, 10.2, 11.0, 11.5], "optB88-vdW": [0.59, 0.59, 9.5, 10.4, 11.0], "RPBE": [-0.19, 0.0, 13.0, 13.1, 13.1], "log10_prefactor": 15.5}, {"step": "Ti* → Ti(s)", "reaction_energy_eV": {"rev-vdW-DF2": -0.8, "r²SCAN+rVV10": -0.58, "optB88-vdW": -0.79, "RPBE": -0.67}}, {"step": "Al3Ti(s) → TiAl2(s) + Al*", "times": "2", "reaction_energy_eV": {"rev-vdW-DF2": 0.32, "r²SCAN+rVV10": 0.39, "optB88-vdW": 0.29, "RPBE": 0.32}}, {"step": "Ti(s) + Al* → TiAl(s)", "reaction_energy_eV": {"rev-vdW-DF2": -0.86, "r²SCAN+rVV10": -0.98, "optB88-vdW": -0.83, "RPBE": -0.83}}, {"step": "TiAl(s) + Al* → TiAl2(s)", "reaction_energy_eV": {"rev-vdW-DF2": -0.52, "r²SCAN+rVV10": -0.6, "optB88-vdW": -0.49, "RPBE": -0.5}}]}, {"dose": "AlI3", "sum": "3 TiAl2(s) + 3/2 [AlI3]2(g) → 3 Al3Ti(s) + 9 I*", "steps": [{"step": "[AlI3]2(g) → 2 AlI3*", "times": "3/2", "rev-vdW-DF2": [-3.86, 0.0, 3.1, 1.4, 0.2], "r²SCAN+rVV10": [-3.81, 0.0, 4.0, 2.5, 1.1], "optB88-vdW": [-3.72, 0.0, 3.4, 1.7, 0.4], "RPBE": [-2.08, 0.0, -0.9, -1.9, -2.6]}, {"step": "AlI3* → AlI2* + I*", "times": "3", "rev-vdW-DF2": [-0.03, 0.01, 12.2, 12.2, 12.2], "r²SCAN+rVV10": [-0.06, 0.0, 12.2, 12.2, 12.2], "optB88-vdW": [-0.04, 0.0, 12.2, 12.2, 12.2], "RPBE": [-0.14, 0.0, 12.2, 12.2, 12.2], "bonds_at_the_saddle": "Al–I 3.01 Å", "log10_prefactor": 12.3}, {"step": "AlI2* → AlI* + I*", "times": "3", "rev-vdW-DF2": [0.3, 0.3, 9.8, 10.2, 10.6], "r²SCAN+rVV10": [0.29, 0.29, 9.6, 10.1, 10.5], "optB88-vdW": [0.29, 0.29, 9.9, 10.3, 10.6], "RPBE": [0.2, 0.23, 10.0, 10.4, 10.7], "bonds_at_the_saddle": "Al–I 3.38 Å", "log10_prefactor": 12.9}, {"step": "AlI* → Al* + I*", "times": "3", "rev-vdW-DF2": [0.14, 0.52, 7.0, 7.9, 8.6], "r²SCAN+rVV10": [0.19, 0.62, 5.8, 7.0, 7.8], "optB88-vdW": [0.15, 0.52, 6.9, 7.9, 8.5], "RPBE": [0.2, 0.57, 6.4, 7.5, 8.2], "bonds_at_the_saddle": "Al–I 3.02 Å", "log10_prefactor": 12.5}, {"step": "TiAl2(s) + Al* → Al3Ti(s)", "times": "3", "reaction_energy_eV": {"rev-vdW-DF2": -0.32, "r²SCAN+rVV10": -0.39, "optB88-vdW": -0.29, "RPBE": -0.32}}]}, {"dose": "H2", "sum": "9/2 H2(g) + 9 I* → 9 HI(g)", "steps": [{"step": "H2(g) → H2*", "times": "9/2", "rev-vdW-DF2": [-0.05, 0.0, 5.8, 5.7, 5.7], "r²SCAN+rVV10": [-0.05, 0.0, 5.8, 5.7, 5.7], "optB88-vdW": [-0.06, 0.0, 5.8, 5.7, 5.7], "RPBE": [0.01, 0.01, 5.8, 5.7, 5.7]}, {"step": "H2* → 2 H*", "times": "9/2", "note": "Its top is the highest of several saddles.", "rev-vdW-DF2": [-0.25, 0.45, 5.3, 6.2, 6.7], "r²SCAN+rVV10": [-0.32, 0.46, 5.3, 6.2, 6.7], "optB88-vdW": [-0.21, 0.47, 5.2, 6.0, 6.6], "RPBE": [0.02, 0.55, 4.3, 5.3, 6.0], "bonds_at_the_saddle": "H–H 0.78 Å", "log10_prefactor": 10.2}, {"step": "H* + I* → HI*", "times": "9", "rev-vdW-DF2": [1.43, 1.43, -1.7, 0.9, 2.8], "r²SCAN+rVV10": [1.56, 1.56, -3.1, -0.2, 1.8], "optB88-vdW": [1.44, 1.44, -1.9, 0.7, 2.6], "RPBE": [1.28, 1.31, -0.5, 1.8, 3.5], "bonds_at_the_saddle": "I–H 1.74 Å", "log10_prefactor": 13.5}, {"step": "HI* → HI(g)", "times": "9", "rev-vdW-DF2": [0.3, 0.3, 11.6, 12.0, 12.3], "r²SCAN+rVV10": [0.28, 0.28, 11.9, 12.2, 12.5], "optB88-vdW": [0.34, 0.34, 11.2, 11.7, 12.0], "RPBE": [-0.02, 0.0, 13.0, 13.1, 13.1], "log10_prefactor": 14.7}]}]}, "competing_reactions": {"fastest_steps_of_each_reactant_and_ligand": {"Ti(C6H6)2*": [{"step": "Ti(C6H6)2* → Ti(C6H6)2(g)", "rev-vdW-DF2": [0.79, 0.79, 9.3, 10.6, 11.4], "r²SCAN+rVV10": [0.8, 0.8, 9.3, 10.5, 11.4], "optB88-vdW": [0.89, 0.89, 8.3, 9.7, 10.7], "RPBE": [-0.21, 0.0, 13.0, 13.1, 13.1], "log10_prefactor": 17.5}, {"step": "Ti(C6H6)2* → Ti(cyclo[CCHCHCHCHCH])(C6H6)* + H*", "rev-vdW-DF2": [-0.37, 0.73, 6.1, 7.2, 7.9], "r²SCAN+rVV10": [-0.46, 0.69, 6.5, 7.5, 8.2], "optB88-vdW": [-0.37, 0.73, 6.1, 7.2, 7.9], "RPBE": [0.02, 0.81, 5.2, 6.4, 7.3], "bonds_at_the_saddle": "C–H 1.49 Å", "log10_prefactor": 13.6}, {"step": "Ti(C6H6)2* → Ti(C6H6)* + C6H6*", "values": "as above"}], "AlI3*": [{"step": "AlI3* → AlI2* + I*", "values": "as above"}, {"step": "AlI3* → AlI3(g)", "rev-vdW-DF2": [2.43, 2.43, -8.1, -3.8, -0.8], "r²SCAN+rVV10": [2.47, 2.47, -8.6, -4.2, -1.1], "optB88-vdW": [2.38, 2.38, -7.5, -3.3, -0.4], "RPBE": [1.36, 1.36, 3.3, 5.7, 7.3], "log10_prefactor": 17.6}], "H2*": [{"step": "H2* → H2(g)", "rev-vdW-DF2": [0.05, 0.05, 11.3, 11.2, 11.1], "r²SCAN+rVV10": [0.05, 0.05, 11.3, 11.2, 11.2], "optB88-vdW": [0.06, 0.06, 11.1, 11.1, 11.0], "RPBE": [-0.01, 0.0, 11.9, 11.8, 11.6], "log10_prefactor": 11.7}, {"step": "H2* → 2 H*", "values": "as above"}], "C6H6*": [{"step": "C6H6* → C6H6(g)", "values": "as above"}, {"step": "C6H6* → cyclo[CCHCHCHCHCH]* + H*", "rev-vdW-DF2": [0.46, 1.43, -0.9, 1.4, 3.1], "r²SCAN+rVV10": [0.44, 1.45, -1.1, 1.3, 2.9], "optB88-vdW": [0.48, 1.58, -2.4, 0.2, 2.0], "RPBE": [0.59, 1.78, -4.6, -1.6, 0.5], "bonds_at_the_saddle": "C–H 1.62 Å", "log10_prefactor": 14.0}]}, "the_precursor_alone": {"about": "One dose and purge of the precursor on the clean face at 400 °C, in rev-vdW-DF2's simulation.", "gases_given_off_less_taken_up_per_nm2": {"H2(g)": 4.7, "C6H6(g)": 0.019}, "left_on_each_nm2": {"CCC*": 2.9, "Ti(cyclo[CCHCHCHCHCH])*": 0.39, "Ti(C6H6)*": 0.33, "C*": 0.29, "Al*": 0.19}, "one_of_its_routes": "Ti(C6H6)2(g) → Ti(C6H6)* + 2 CCC* + 3 H2(g)", "steps": [{"step": "Ti(C6H6)2(g) → Ti(C6H6)2*", "values": "as above"}, {"step": "Ti(C6H6)2* → Ti(cyclo[CCHCHCHCHCH])(C6H6)* + H*", "values": "as above"}, {"step": "Ti(cyclo[CCHCHCHCHCH])(C6H6)* → Ti(C6H6)* + cyclo[CCHCHCHCHCH]*", "rev-vdW-DF2": [-0.35, 0.1, 11.5, 11.7, 11.9], "r²SCAN+rVV10": [-0.42, 0.08, 11.7, 11.9, 12.0], "optB88-vdW": [-0.33, 0.1, 11.5, 11.7, 11.9], "RPBE": [-0.68, 0.0, 12.6, 12.6, 12.6], "bonds_at_the_saddle": "Ti–C 3.03 Å", "log10_prefactor": 12.6}, {"step": "cyclo[CCHCHCHCHCH]* → cyclo[CCCHCHCHCH]* + H*", "rev-vdW-DF2": [0.24, 0.84, 5.6, 6.8, 7.7], "r²SCAN+rVV10": [0.33, 0.91, 4.8, 6.2, 7.2], "optB88-vdW": [0.24, 0.9, 4.9, 6.3, 7.2], "RPBE": [0.74, 1.17, 3.9, 5.2], "bonds_at_the_saddle": "C–H 1.63 Å", "log10_prefactor": 14.2}, {"step": "cyclo[CCCHCHCHCH]* → cyclo[CCCCHCHCH]* + H*", "rev-vdW-DF2": [0.57, 1.58, 0.7, 2.5], "r²SCAN+rVV10": [0.51, 1.66, -2.8, 0.0, 1.9], "optB88-vdW": [0.65, 1.72, -3.4, -0.5, 1.5], "RPBE": [0.68, 1.83, -4.6, -1.5, 0.6], "bonds_at_the_saddle": "C–H 1.50 Å", "log10_prefactor": 14.6}, {"step": "cyclo[CCCCHCHCH]* → CCHCHCHCC*", "rev-vdW-DF2": [0.57, 1.21, 0.6, 2.8, 4.3], "r²SCAN+rVV10": [0.66, 1.25, 0.1, 4.0], "optB88-vdW": [0.53, 1.09, 1.8, 3.8, 5.2], "RPBE": [0.92, 1.34, -0.9, 1.6, 3.3], "bonds_at_the_saddle": "C–C 2.69 Å", "log10_prefactor": 13.4}, {"step": "CCHCHCHCC* → CHCHCHC* + C2*", "rev-vdW-DF2": [-0.04, 1.01, 3.0, 4.8, 6.1], "r²SCAN+rVV10": [-0.06, 1.03, 2.8, 4.6, 6.0], "optB88-vdW": [-0.13, 0.95, 3.6, 5.3, 6.6], "RPBE": [-0.18, 0.99, 3.3, 5.1, 6.3], "bonds_at_the_saddle": "C–C 2.38 Å", "log10_prefactor": 13.7}, {"step": "CHCHCHC* → CHCHCC* + H*", "rev-vdW-DF2": [0.63, 0.96, 4.5, 6.1, 7.2], "r²SCAN+rVV10": [0.65, 1.03, 3.8, 5.4, 6.6], "optB88-vdW": [0.68, 1.02, 3.9, 5.5, 6.7], "RPBE": [0.82, 1.16, 4.3, 5.7], "bonds_at_the_saddle": "C–H 1.52 Å", "log10_prefactor": 14.5}, {"step": "CHCHCC* → CHCHC* + C*", "rev-vdW-DF2": [0.48, 1.31, -0.9, 1.5, 3.1], "r²SCAN+rVV10": [0.44, 1.41, -1.9, 0.7, 2.5], "optB88-vdW": [0.39, 1.29, -0.6, 3.4], "RPBE": [1.63, -4.2, 0.8], "bonds_at_the_saddle": "C–C 2.14 Å", "log10_prefactor": 13.0}, {"step": "CHCHC* → CCHC* + H*", "rev-vdW-DF2": [0.21, 1.04, 3.6, 5.3, 6.5], "r²SCAN+rVV10": [0.29, 1.17, 2.1, 4.1, 5.5], "optB88-vdW": [0.2, 1.07, 3.3, 5.0, 6.3], "RPBE": [0.38, 1.18, 4.0, 5.4], "bonds_at_the_saddle": "C–H 1.58 Å", "log10_prefactor": 14.4}, {"step": "CCHC* → CCC* + H*", "rev-vdW-DF2": [-0.05, 1.43, -0.7, 1.8, 3.5], "r²SCAN+rVV10": [-0.15, 1.52, -1.5, 2.9], "optB88-vdW": [-0.06, 1.46, -1.0, 1.5, 3.3], "RPBE": [0.0, 1.5, 1.2, 3.0], "bonds_at_the_saddle": "C–H 1.32 Å", "log10_prefactor": 14.4}, {"step": "C2* + C* → CCC*", "rev-vdW-DF2": [-1.58, 0.79, 4.4, 5.9, 6.9], "r²SCAN+rVV10": [-1.74, 0.88, 3.5, 5.1, 6.3], "optB88-vdW": [-1.57, 0.78, 4.5, 6.0, 7.0], "RPBE": [-1.68, 0.93, 3.0, 4.7, 5.9], "bonds_at_the_saddle": "C–C 2.04 Å", "log10_prefactor": 12.9}, {"step": "2 H* → H2*", "times": "3", "note": "Its top is the highest of several saddles.", "rev-vdW-DF2": [0.25, 0.7, 6.2, 8.6], "r²SCAN+rVV10": [0.32, 0.78, 5.4, 7.0, 8.1], "optB88-vdW": [0.21, 0.68, 6.4, 7.8, 8.8], "RPBE": [-0.02, 0.54, 7.9, 9.1, 9.9], "bonds_at_the_saddle": "H–H 0.78 Å", "log10_prefactor": 13.8}, {"step": "H2* → H2(g)", "times": "3", "values": "as above"}]}, "by_thermodynamics": {"about": "Each reactant's most favourable overall reaction by itself or with the film, whatever its rate, among the calculated solids and this network's gases, by rev-vdW-DF2's free energy at 300 °C.", "Ti(C6H6)2": {"reaction": "11 Al3Ti(s) + Ti(C6H6)2(g) → 12 TiC(s) + 33 Al(s) + 6 H2(g)", "electronic energy, and free energy at 200, 300 and 400 °C with each gas at 1 bar, in eV": {"rev-vdW-DF2": [-5.43, -10.29, -10.97, -11.66], "r²SCAN+rVV10": [-5.53, -10.39, -11.07, -11.76], "optB88-vdW": [-5.67, -10.53, -11.22, -11.91], "RPBE": [-1.07, -5.93, -6.61, -7.3]}, "agreement": "The functionals agree on the sign at 300 °C, where they differ by up to 4.61 eV, or 46% of its mean size."}, "AlI3": "none", "H2": "none"}, "decomposition_in_the_gas": {"method": "Single points in Gaussian bases in our DFT code, on PBE0-D3(BJ) structures, for the single steps that a search with the learned potential OrbMol-v2 found likeliest. Saddles have transition-state theory's rates, and bonds that break without one a ceiling, from rejoining at every collision. The rates are for 10 Pa of the vapour in 100 Pa of N2, and are forward ones alone, so less is lost where the products rejoin. Surfaces, chains and routes of several steps aren't counted, and can be far faster. Against 5 measured rates of silanes' and aluminium alkyls' eliminations at high pressure, the rates were off by a mean factor of 18.1 in ωB97M-V, 19.8 in PBE0-D3(BJ) and 86.0 in r²SCAN-D4. As free-energy barriers, in ωB97M-V, 8 differences between them of over 0.2 eV (0.68 on average) were 29% off, and 100% had the right sign. So ωB97M-V missed our pass mark (tenfold, with differences under 50% off and 85% right in sign). No transition metal's rate was checked, nor the slowing at low pressure. These rates aren't in the simulation.", "Ti(C6H6)2": {"fastest_at_400_°C": "Ti(C6H6)2 → Ti(C6H6) + C6H6", "doubts": ["Some of these results are doubtful; see the notes after them."], "log10 of a ceiling on the calculated channels' forward rate per second at 200, 300 and 400 °C": {"ωB97M-V": [-10.7, -5.3, -1.5], "PBE0-D3(BJ)": [-13.1, -7.3, -3.2], "r²SCAN-D4": [-14.2, -8.2, -4.0], "ωB97M(2)": [-18.5, -11.7, -7.0], "CCSD(T)": [-18.9, -12.1, -7.3]}, "notes_on_the_results": {"doubts": ["The fastest channel, Ti(C6H6)2 → Ti(C6H6) + C6H6, needs a change of spin, so its real rate may be lower by many powers of ten.", "ωB97M-V's energy of Ti(C6H6)2 → Ti(C6H6) + C6H6 is 75 kJ/mol below CCSD(T)'s 360 (both electronic), so the main value is unsure.", "The energy of Ti(C6H6)2 → Ti(C6H6) + C6H6 by ωB97M(2) lies 39 kJ/mol outside the other functionals' 286 to 318 (all electronic). Either side may be wrong."]}}, "AlI3": {"fastest_at_400_°C": "AlI3 → AlI2 + I", "log10 of a ceiling on the calculated channels' forward rate per second at 200, 300 and 400 °C": {"ωB97M-V": [-21.0, -15.3, -11.3], "PBE0-D3(BJ)": [-20.9, -15.2, -11.2], "r²SCAN-D4": [-20.4, -14.8, -10.9], "ωB97M(2)": [-22.0, -16.1, -12.0], "CCSD(T)": [-21.9, -16.1, -12.0]}, "notes_on_the_results": {"doubts": ["The splitting of Al2I6 isn't counted as decomposition. In ωB97M-V, 14.1% of the formula units in 10 Pa are single AlI3 at 100 °C, and 100% at 400 °C. The total lacks their reactions with each other, and the oligomers' own channels."]}}, "H2": {"fastest_at_400_°C": "H2 → 2 H", "log10 of a ceiling on the calculated channels' forward rate per second at 200, 300 and 400 °C": {"ωB97M-V": [-39.8, -31.6, -25.8], "PBE0-D3(BJ)": [-38.0, -30.1, -24.5], "r²SCAN-D4": [-39.4, -31.3, -25.6], "ωB97M(2)": [-39.8, -31.6, -25.8], "CCSD(T)": [-40.2, -31.9, -26.1]}}}}, "simulated_growth": {"about": "Simulated every 25 °C. Growth is the metal's atoms a nm² in the last cycle, and counts from 0.15. It's unlimited, as in chemical vapour deposition, if it's over 30 or if a dose of the precursor by itself still deposits over a quarter as much after 200 to 1,900 s of it, on the shared steps, which lack any traps or routes that this cycle's add. That deposit may then still be changing, by tenfold or more. What one reactant deposits otherwise is named at about that share, and etching is a net loss of the metal. Such rates assume an endless supply of gas. Self-limited growth needn't be saturated, since the cycle may clear the residues that stop a reactant by itself. A window is where growth is self-limited, the metal's share of the deposit is within 9 at.% of the film's, the precursor doesn't go on depositing with its residues, and no foreign solid is named. One is named only if it's favoured at the end of every dose (in unlimited growth, of the precursor's), among the elements and the incomplete set of compounds, nearly all binary, that were calculated. The face also has to hold over one atom a nm² of each of its foreign elements, even if only in whole ligands, so a solid may be favoured within a window too. Of several, the one that gains most for each of its atoms is named, though another may be more stable. All four functionals put every checked deposition from a halide, a carbonyl or RuO4 too far uphill, by about half of its enthalpy's mean size, so a lack of growth, or etching, may be false even where they agree.", "doubt": "The precursor's carbon has no sink in the model's main runs, so any that stays shuts the face, and limits the growth by assumption. A lack of deposition by the precursor alone, or a window's upper end, is therefore no sign that it's stable. Only bare C atoms and chains become graphite, so any other fragments can jam the face, and delay that by over 100 K. In rev-vdW-DF2 at 350 to 400 °C a dose converts or removes nearly all of the main solid in the one layer within reach, so with a deeper reach it might go on.", "rev-vdW-DF2": {"outcomes": {"50 °C": "no growth of Al3Ti", "75 to 275 °C": "no growth of Al3Ti, with solid TiC favoured", "300 to 325 °C": "etching, with solid TiC favoured", "350 to 650 °C": "etching, with solid C favoured; a dose converts or removes nearly all of the main solid within reach, so the amounts may depend on that assumed depth"}, "°C": [100, 150, 200, 250, 300, 350, 400], "Ti in a cycle": [0, 0, 0, -0.035, -0.5, -3.8, -3.8], "Al in a cycle": [0, 0, -0.005, -0.1, -1.5], "Ti from the precursor alone, with no sink for its carbon": [0, 0, 0, 0, 0, 0.016, 0], "Ti from the precursor alone, if its residues can form solids, and its carbon graphite, with no barrier": [0, 0, 0, 0, 0], "where_the_film_loses_almost_only_Al,_which_can't_last": "200 °C", "C left in broken ligands by its first dose": [7.3, 7.3, 7.3, 7.2]}, "r²SCAN+rVV10": {"outcomes": {"50 to 75 °C": "no growth of Al3Ti", "100 to 375 °C": "no growth of Al3Ti, with solid TiC favoured", "400 to 450 °C": "etching, with solid TiC favoured", "475 to 650 °C": "etching, with solid C favoured; a dose converts or removes nearly all of the main solid within reach, so the amounts may depend on that assumed depth"}, "°C": [100, 150, 200, 250, 300, 350, 400], "Ti in a cycle": [0, 0, 0, 0, -0.0061, -0.014, -0.21], "Al in a cycle": [0, 0, 0, 0, -0.018, -0.042, -0.63], "Ti from the precursor alone, with no sink for its carbon": [0, 0, 0, 0, 0, 0], "Ti from the precursor alone, if its residues can form solids, and its carbon graphite, with no barrier": [0, 0, 0, 0, 0], "still_changing_in_the_last_cycle": "325 °C", "C left in broken ligands by its first dose": [6.1, 5.6, 5.2, 4.8, 4.9], "at_375_°C_where_the_cycles_give_no_growth": {"left_on_each_nm2": {"CCC*": 5.4, "Al*": 0.77, "I*": 0.63}}}, "optB88-vdW": {"outcomes": {"50 °C": "no growth of Al3Ti", "75 to 250 °C": "no growth of Al3Ti, with solid TiC favoured", "275 °C": "etching, with solid TiC favoured", "300 °C": "etching, with solid TiC favoured; a dose converts or removes nearly all of the main solid within reach, so the amounts may depend on that assumed depth", "325 to 650 °C": "etching, with solid C favoured; a dose converts or removes nearly all of the main solid within reach, so the amounts may depend on that assumed depth"}, "°C": [100, 150, 200, 250, 300, 350, 400], "Ti in a cycle": [0, 0, -0.0077, -0.14, -2.6, -3.8, -3.8], "Al in a cycle": [0, 0, -0.024, -0.41, -7.7], "Ti from the precursor alone, with no sink for its carbon": [0, 0, 0, 0, 0.0099, 0, 0], "Ti from the precursor alone, if its residues can form solids, and its carbon graphite, with no barrier": [0, 0, 0, 0], "where_the_film_loses_almost_only_Al,_which_can't_last": "175 °C", "C left in broken ligands by its first dose": [7.3, 7.3, 7.3, 7.3, 7.7, 16]}, "RPBE": {"outcomes": {"50 to 225 °C": "no growth of Al3Ti", "250 to 275 °C": "etching", "300 to 650 °C": "etching; a dose converts or removes nearly all of the main solid within reach, so the amounts may depend on that assumed depth"}, "°C": [100, 150, 200, 250, 300, 350, 400], "Ti in a cycle": [0, 0, -0.018, -0.53, -3.8, -3.8, -3.8], "Al in a cycle": [0, 0, -0.054, -1.6], "Ti from the precursor alone, with no sink for its carbon": [0, 0, 0, 0, 0, 0, 0], "Ti from the precursor alone, if its residues can form solids, and its carbon graphite, with no barrier": [0, 0, 0, 0, 0, 0, 0], "C left in broken ligands by its first dose": [0, 0, 0, 0, 0, 0, 0], "at_225_°C_where_the_cycles_give_no_growth": {"left_on_each_nm2": {"Al*": 0.11}}}, "rev-vdW-DF2, if every adsorbate crowds every other": {"50 °C": "no growth of Al3Ti", "75 °C": "no growth of Al3Ti, with solid TiC favoured", "100 °C": "no growth of Al3Ti", "125 to 275 °C": "no growth of Al3Ti, with solid TiC favoured", "300 to 325 °C": "etching, with solid TiC favoured", "350 to 425 °C": "etching, with solid TiC favoured; a dose converts or removes nearly all of the main solid within reach, so the amounts may depend on that assumed depth", "450 to 650 °C": "etching, with solid C favoured; a dose converts or removes nearly all of the main solid within reach, so the amounts may depend on that assumed depth"}, "rev-vdW-DF2, if a metal atom can join or leave the film with one halogen, as at a kink": {"50 °C": "no growth of Al3Ti", "75 to 225 °C": "no growth of Al3Ti, with solid TiC favoured", "250 to 275 °C": "etching, with solid TiC favoured", "300 °C": "etching, with solid TiC favoured; a dose converts or removes nearly all of the main solid within reach, so the amounts may depend on that assumed depth", "325 to 650 °C": "etching, with solid C favoured; a dose converts or removes nearly all of the main solid within reach, so the amounts may depend on that assumed depth"}}, "one_simulated_cycle": {"about": "Cycle 34 of rev-vdW-DF2's simulation at 400 °C, on each nm². Only the largest amounts are given.", "doses": [{"dose": "Ti(C6H6)2", "gases_given_off_less_taken_up": {"AlI(g)": 0.9, "AlI3(g)": 0.048}, "left_after_its_purge": {"CCC*": 5.3, "I*": 0.66, "AlI2*": 0.26, "Al*": 0.18, "AlI*": 0.057}, "change_in_solids": {"Al3Ti(s)": -1.4, "TiAl2(s)": 1.4}}, {"dose": "AlI3", "gases_given_off_less_taken_up": {"AlI(g)": 25, "AlI3(g)": -15, "TiI4(g)": 3.8, "I2(g)": 0.47, "I(g)": 0.078}, "left_after_its_purge": {"CCC*": 5.3, "I*": 4.4}, "change_in_solids": {"TiAl2(s)": -1.4}}, {"dose": "H2", "gases_given_off_less_taken_up": {"HI(g)": 2.1, "H2(g)": -1.0}, "left_after_its_purge": {"CCC*": 5.3}, "change_in_solids": {}}]}, "simulated_window_up_to_400_°C": {"rev-vdW-DF2": "none", "r²SCAN+rVV10": "none", "optB88-vdW": "none", "RPBE": "none", "agreement": "No functional has one.", "rev-vdW-DF2, if every adsorbate crowds every other": "none", "rev-vdW-DF2, if a metal atom can join or leave the film with one halogen, as at a kink": "none"}}